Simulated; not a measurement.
{"material": "CuS on β-Ga₂O₃(100)", "family": "contacts to zinc oxide and gallium oxide", "design": {"semiconductor": "beta-Ga2O3", "face": "(100)", "contact": "CuS"}, "name": "CuS on β-Ga₂O₃(100)", "semiconductor": "beta-Ga2O3", "semiconductor_face": "(100)", "contact": "CuS", "contact_structure": "relaxed from COD 9009723", "contact_space_group": "P6_3/mmc", "spin": "none, so any magnetic order is left out", "terminating_element": null, "segregated_element": null, "method": "Periodic cells of alternating semiconductor and contact, each with two interfaces and its own orientation of the contact, which takes the strain. The learned potential PET-MAD chose each cell's endings and arrangement. The DFT code then relaxed all but the semiconductor's middle in r²SCAN (PAW, 480 eV). A barrier joins r²SCAN's Fermi level to the bulk's HSE06 band edges through the electrostatic potential in that middle. It and the interface energy are means of the cell's two interfaces. The interface energy is against the bulk semiconductor and the strained contact, whose strain energy is the learned potential's, at the chemical potentials given, which are in the middle of any range that is left free, and against the pure element for any added atoms. That with no reservoir has each cell at the potentials that favour it least, of those that the two crystals allow. A relaxation has settled once its forces are under 0.12 eV/Å and the next step promises under 0.03 eV, or once they are under 0.35 eV/Å and two steps have gained under 0.03 eV.", "check_against_measurements": {"summary": "This method failed its comparison with measurements on such contacts. Against published electron barriers of 28 contacts on ZnO and β-Ga₂O₃, it was 0.57 eV off (root mean square), and 0.28 eV too low on average. The difference between two contacts was 0.75 eV off, which is worse than the 0.25 eV of predicting none, as it makes barriers vary with the metal far more than measured ones do. Compounds and interface energies are unchecked. That comparison came before the search was made to favour stoichiometric faces, and a rerun of most of its cases was still worse than predicting none. The calculated gaps of ZnO and β-Ga₂O₃ are only 2.50 and 4.19 eV, against a measured 3.35 (as quoted in Allen's thesis, University of Canterbury, 2008) and 4.88 (as quoted by Mock et al., Physical Review B 96, 245205, 2017), so hole barriers are probably too low. So these values are this method's, and aren't known to be a real contact's.", "properties": {}}, "notes": ["with one cell, the barrier is that of the arrangement found, and another search could give a different one", "every interface is clean and at 0 K; the search lets the outer 3 to 4 Å of each crystal mix, which for a reactive metal can take up most or all of the contact, as that may be only 11 Å thick", "the search is short and can miss the lowest arrangement, and the barriers have no image lowering or band bending", "the k-mesh is shifted to leave out the zone's centre, so states at a band's very edge aren't sampled; a negative barrier means that the Fermi level lies in the band, and its size is rough", "in choosing the cells, any more or less O than a stoichiometric face has was priced at whichever end of the semiconductor's range of chemical potentials favours it least"], "caution": "Some of these results are doubtful; see the notes after them.", "electron_barrier_eV": 1.07, "hole_barrier_eV": 3.12, "hse06_band_gap_eV": 4.19, "interface_energy_J_per_m2": 1.27, "interface_energy_with_no_reservoir_J_per_m2": 1.28, "values_are": "means over the cells", "cells_without_a_result": 0, "barrier_standard_error_eV": 0.49, "barrier_standard_error_is": "from the difference between a cell's two interfaces", "chemical_potentials_against_the_elements_eV": {"Ga": -2.61, "O": -1.74, "Cu": -0.28, "S": -0.28}, "cells": [{"contact_face": "(0001)", "contact_strains_percent": [2.7, -6.9], "area_angstrom2": 35.3, "formula": "Cu15Ga32O48S15", "electron_barrier_eV": 1.07, "hole_barrier_eV": 3.12, "interface_energy_J_per_m2": 1.27, "rough_electron_barriers_at_the_semiconductors_upper_and_lower_faces_from_the_field_in_its_middle_eV": [1.56, 0.58], "k_mesh": [6, 6, 1], "largest_force_eV_per_angstrom": 0.101, "relaxation_settled": true, "thickest_mixed_layer_angstrom": 0.0, "contact_atoms": 30, "contact_atoms_over_3.6_angstrom_from_the_semiconductors": 19, "structure_from_the_learned_potential": {"lattice_angstrom": [[-6.077, 0.0, 0.0], [-3.038, -5.808, 0.0], [-1.044, 1.504, 38.317]], "species": ["S", "S", "S", "Cu", "Cu", "Cu", "S", "S", "S", "Cu", "Cu", "Cu", "O", "O", "O", "O", "Ga", "Ga", "Ga", "Ga", "O", "O", "O", "O", "Ga", "Ga", "Ga", "Ga", "O", "O", "O", "O", "O", "O", "O", "O", "Ga", "Ga", "Ga", "Ga", "O", "O", "O", "O", "Ga", "Ga", "Ga", "Ga", "O", "O", "O", "O", "O", "O", "O", "O", "Ga", "Ga", "Ga", "Ga", "O", "O", "O", "O", "Ga", "Ga", "Ga", "Ga", "O", "O", "O", "O", "O", "O", "O", "O", "Ga", "Ga", "Ga", "Ga", "O", "O", "O", "O", "Ga", "Ga", "Ga", "Ga", "O", "O", "O", "O", "S", "S", "S", "Cu", "Cu", "Cu", "Cu", "Cu", "Cu", "Cu", "Cu", "Cu", "S", "S", "S", "S", "S", "S"], "cartesian_positions_angstrom": [[-0.629, -0.91, -17.1], [-6.62, -4.858, -16.674], [-3.703, -2.919, -16.96], [-2.762, -4.847, -16.21], [-2.67, -1.066, -16.096], [-5.777, -2.779, -16.053], [-2.752, -4.898, -13.96], [-2.711, -0.896, -13.86], [-5.794, -2.866, -13.801], [-1.899, -2.908, -13.78], [-4.822, -0.949, -13.316], [-4.822, -4.791, -13.263], [-4.561, -4.167, -11.056], [-4.543, -1.596, -11.022], [-7.584, -4.138, -10.988], [-1.521, -1.619, -10.928], [-6.087, -2.87, -10.769], [-3.021, -2.884, -10.735], [-7.595, -5.764, -10.071], [-4.554, -5.78, -10.055], [-3.032, -5.753, -9.029], [-6.08, -5.755, -9.033], [-6.059, -2.903, -8.867], [-3.046, -2.906, -8.85], [-1.508, -2.868, -7.829], [-4.558, -2.866, -7.803], [-6.069, -0.045, -7.055], [-3.03, -0.045, -7.056], [-1.51, -1.246, -6.998], [-4.548, -1.24, -6.982], [-7.587, -4.46, -6.892], [-4.547, -4.464, -6.884], [-3.039, -5.654, -5.064], [-6.078, -5.655, -5.063], [-3.038, -3.038, -4.931], [-6.076, -3.038, -4.931], [-7.596, -4.247, -4.864], [-4.557, -4.247, -4.864], [-6.076, -1.428, -4.054], [-3.038, -1.428, -4.054], [-4.557, -1.385, -3.02], [-1.519, -1.385, -3.02], [-7.596, -4.382, -2.931], [-4.557, -4.382, -2.931], [-6.076, -4.339, -1.897], [-3.038, -4.339, -1.897], [-4.557, -1.52, -1.087], [-1.519, -1.52, -1.087], [-3.038, -2.729, -1.02], [-6.076, -2.729, -1.02], [-3.038, -0.118, -0.913], [-6.076, -0.118, -0.913], [-4.557, -1.303, 0.913], [-1.519, -1.303, 0.913], [-7.596, -4.5, 1.02], [-4.557, -4.5, 1.02], [-6.076, -5.709, 1.087], [-3.038, -5.709, 1.087], [-4.557, -2.89, 1.897], [-1.519, -2.89, 1.897], [-3.038, -2.847, 2.931], [-6.076, -2.847, 2.931], [-3.038, -0.036, 3.02], [-6.076, -0.036, 3.02], [-4.557, -5.802, 4.054], [-7.596, -5.802, 4.054], [-3.038, -2.982, 4.864], [-6.076, -2.982, 4.864], [-7.596, -4.192, 4.931], [-4.557, -4.192, 4.931], [-1.52, -1.58, 5.042], [-4.56, -1.576, 5.05], [-3.04, -2.765, 6.87], [-6.063, -2.763, 6.87], [-6.077, -0.19, 6.971], [-3.03, -0.193, 6.965], [-4.554, -1.38, 7.075], [-1.517, -1.389, 7.069], [-6.065, -4.369, 7.792], [-3.042, -4.37, 7.796], [-7.589, -4.328, 8.807], [-4.557, -4.327, 8.835], [-4.56, -1.508, 9.028], [-1.523, -1.502, 9.021], [-6.082, -1.482, 10.076], [-3.04, -1.491, 10.079], [-7.597, -4.374, 10.695], [-4.565, -4.366, 10.75], [-3.04, -5.633, 10.945], [-6.087, -5.637, 10.944], [-3.03, -3.119, 11.01], [-6.097, -3.111, 11.01], [-4.679, -4.271, 13.691], [-4.664, -0.48, 13.921], [-1.73, -2.327, 14.971], [-5.659, -2.404, 14.373], [-2.6, -0.249, 14.698], [-2.452, -4.252, 14.061], [-4.249, -4.326, 15.82], [-4.717, -0.512, 16.189], [-2.964, -2.466, 16.954], [-1.902, -0.312, 17.357], [-6.709, -3.91, 16.28], [-0.803, -5.098, 18.483], [-2.806, -4.745, 17.453], [-5.199, -2.262, 17.597], [-2.426, -1.801, 19.101], [-5.185, -0.923, 19.314], [-1.092, -3.163, 19.657], [-4.776, -4.679, 19.182]]}, "structure_relaxed_in_r2scan": {"lattice_angstrom": [[-6.077, 0.0, 0.0], [-3.038, -5.808, 0.0], [-1.441, 2.427, 39.005]], "species": ["S", "S", "S", "Cu", "Cu", "Cu", "S", "S", "S", "Cu", "Cu", "Cu", "O", "O", "O", "O", "Ga", "Ga", "Ga", "Ga", "O", "O", "O", "O", "Ga", "Ga", "Ga", "Ga", "O", "O", "O", "O", "O", "O", "O", "O", "Ga", "Ga", "Ga", "Ga", "O", "O", "O", "O", "Ga", "Ga", "Ga", "Ga", "O", "O", "O", "O", "O", "O", "O", "O", "Ga", "Ga", "Ga", "Ga", "O", "O", "O", "O", "Ga", "Ga", "Ga", "Ga", "O", "O", "O", "O", "O", "O", "O", "O", "Ga", "Ga", "Ga", "Ga", "O", "O", "O", "O", "Ga", "Ga", "Ga", "Ga", "O", "O", "O", "O", "S", "S", "S", "Cu", "Cu", "Cu", "Cu", "Cu", "Cu", "Cu", "Cu", "Cu", "S", "S", "S", "S", "S", "S"], "cartesian_positions_angstrom": [[-0.654, -0.871, -16.951], [-6.762, -4.7, -17.109], [-3.677, -2.765, -16.774], [-2.717, -4.768, -16.096], [-2.779, -0.741, -16.172], [-5.847, -2.813, -16.15], [-2.802, -4.76, -13.879], [-2.776, -0.751, -13.93], [-5.871, -2.822, -13.884], [-1.976, -2.767, -13.758], [-4.913, -0.897, -13.562], [-4.888, -4.703, -13.239], [-4.566, -4.162, -11.015], [-4.552, -1.613, -10.948], [-7.591, -4.127, -10.929], [-1.516, -1.61, -10.917], [-6.086, -2.864, -10.74], [-3.026, -2.871, -10.718], [-7.591, -5.771, -10.058], [-4.556, -5.778, -10.046], [-3.034, -5.753, -9.008], [-6.075, -5.756, -9.004], [-6.066, -2.902, -8.834], [-3.047, -2.906, -8.826], [-1.515, -2.87, -7.815], [-4.56, -2.864, -7.793], [-6.076, -0.049, -7.048], [-3.037, -0.051, -7.046], [-1.517, -1.253, -6.968], [-4.557, -1.248, -6.954], [-7.594, -4.467, -6.87], [-4.557, -4.47, -6.866], [-3.038, -5.648, -5.044], [-6.076, -5.648, -5.044], [-3.038, -3.038, -4.931], [-6.076, -3.038, -4.931], [-7.596, -4.247, -4.864], [-4.557, -4.247, -4.864], [-6.076, -1.428, -4.054], [-3.038, -1.428, -4.054], [-4.557, -1.385, -3.02], [-1.519, -1.385, -3.02], [-7.596, -4.382, -2.931], [-4.557, -4.382, -2.931], [-6.076, -4.339, -1.897], [-3.038, -4.339, -1.897], [-4.557, -1.52, -1.087], [-1.519, -1.52, -1.087], [-3.038, -2.729, -1.02], [-6.076, -2.729, -1.02], [-3.038, -0.118, -0.913], [-6.076, -0.118, -0.913], [-4.557, -1.303, 0.913], [-1.519, -1.303, 0.913], [-7.596, -4.5, 1.02], [-4.557, -4.5, 1.02], [-6.076, -5.709, 1.087], [-3.038, -5.709, 1.087], [-4.557, -2.89, 1.897], [-1.519, -2.89, 1.897], [-3.038, -2.847, 2.931], [-6.076, -2.847, 2.931], [-3.038, -0.036, 3.02], [-6.076, -0.036, 3.02], [-4.557, -5.802, 4.054], [-7.596, -5.802, 4.054], [-3.038, -2.982, 4.864], [-6.076, -2.982, 4.864], [-7.596, -4.192, 4.931], [-4.557, -4.192, 4.931], [-1.521, -1.586, 5.03], [-4.559, -1.585, 5.03], [-3.044, -2.765, 6.854], [-6.078, -2.765, 6.853], [-6.083, -0.177, 6.944], [-3.04, -0.18, 6.941], [-4.562, -1.376, 7.051], [-1.523, -1.381, 7.052], [-6.074, -4.371, 7.786], [-3.051, -4.369, 7.791], [-7.599, -4.326, 8.79], [-4.565, -4.324, 8.816], [-4.563, -1.493, 9.0], [-1.525, -1.494, 9.0], [-6.082, -1.476, 10.056], [-3.044, -1.476, 10.059], [-7.602, -4.368, 10.677], [-4.563, -4.37, 10.727], [-3.044, -5.62, 10.881], [-6.088, -5.617, 10.882], [-3.035, -3.107, 10.966], [-6.09, -3.096, 10.992], [-4.695, -4.705, 13.739], [-4.653, -0.766, 13.587], [-1.627, -2.736, 14.602], [-5.603, -2.703, 13.876], [-2.561, -0.794, 14.259], [-2.499, -4.614, 13.908], [-4.247, -4.325, 15.898], [-4.907, -1.068, 15.774], [-2.767, -2.377, 16.564], [-0.558, 0.162, 19.013], [-6.771, -3.783, 16.656], [-1.0, -4.74, 19.079], [-2.397, -5.131, 17.097], [-4.971, -2.706, 17.263], [-2.201, -1.251, 18.416], [-4.964, -0.665, 20.219], [-2.146, -2.776, 19.808], [-5.06, -4.192, 20.006]]}}], "notes_on_the_results": {"notes": ["the valence edge is the highest level on the k-mesh, without spin–orbit coupling, so the gap and the hole barrier may be a little over this method's converged values"]}, "run_times": ["structure search with the learned potential PET-MAD (110 atoms): 733 s on 16 vCPUs (AMD EPYC).", "r²SCAN relaxation (110 atoms): 224 s on 16 vCPUs (Intel Xeon).", "r²SCAN single point (110 atoms): 962 s on 16 vCPUs (Intel Xeon)."]}